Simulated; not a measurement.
{"formula": "C5H11MnNO6", "space_group": "Cc", "property": "spontaneous polarisation and its reversal", "method": {"name": "r²SCAN+U+rVV10 (U = 1.7 eV on Mn), with a search for a non-polar structure from which the Berry phase could be followed, at 0 K", "program": "The DFT code, with our own scripts for that search", "known_error": "The search can miss a real ferroelectric, as in our tests it did NaNO₂, which reverses by turning its groups."}, "notes": ["The remaining notes are on the crystal's structure and ground state.", "In our tests on oxides of divalent Mn or Ni, the gap in r²SCAN with a U was mostly too narrow, by up to 1.8 eV.", "r²SCAN+U+rVV10 can choose the wrong magnetic order, or give one to a crystal that really has none."], "caution": "The crystal's structure or ground state is in some doubt; see the notes after the results.", "structure": {"cell": {"a": 14.338, "b": 8.313, "c": 8.728, "beta": 121.8}, "sites": [["N", "4a", 0.0039, 0.1976, 0.0073], ["H", "4a", 0.0116, 0.3926, 0.8612], ["H", "4a", 0.0631, 0.2072, 0.8339], ["H", "4a", 0.0535, 0.336, 0.5186], ["H", "4a", 0.114, 0.3622, 0.199], ["H", "4a", 0.1129, 0.1676, 0.2863], ["H", "4a", 0.1766, 0.1968, 0.1595], ["H", "4a", 0.2701, 0.0425, 1.0295], ["H", "4a", 0.2964, 0.4369, 0.4468], ["H", "4a", 0.4179, 0.2626, 0.2275], ["H", "4a", 0.4418, 0.2531, 0.5212], ["H", "4a", 0.4914, 0.4265, 0.49], ["Mn", "4a", 0.3025, 0.2514, 0.7679], ["C", "4a", 0.0544, 0.2031, 0.5201], ["C", "4a", 0.1094, 0.2331, 0.1755], ["C", "4a", 0.2655, 0.4752, 0.005], ["C", "4a", 0.3298, 0.0281, 0.514], ["C", "4a", 0.4984, 0.2368, 0.3451], ["O", "4a", 0.1448, 0.1317, 0.6037], ["O", "4a", 0.2515, 0.3331, 0.948], ["O", "4a", 0.2467, 0.4752, 0.622], ["O", "4a", 0.3572, 0.1644, 0.5899], ["O", "4a", 0.3663, 0.03, 0.9237], ["O", "4a", 0.4629, 0.3682, 0.9358]], "relaxed_in": "r²SCAN+U+rVV10 (U = 1.7 eV on Mn)", "starting_structure": "a measured one from the Crystallography Open Database"}, "values": {"spontaneous_polarisation_μC_per_cm2": null, "switching_barrier_upper_bound_meV_per_atom": null, "polar_well_depth_upper_bound_meV_per_atom": null, "ideal_switching_field_upper_bound_MV_per_cm": null}, "ground_state": {"method": "r²SCAN+U+rVV10", "program": "dft", "energy_above_hull_meV_per_atom": 120, "magnetic_order": "antiferromagnetic"}, "notes_on_the_results": {"notes": ["No polarisation is given. It would be the change from a non-polar structure that lies halfway between the crystal and a copy with its whole polarisation reversed. No such structure was found in the crystal's own cell that the atoms could reach by moving directly, without colliding. A non-polar structure that leads to no such copy may still lie nearby. Each atom is taken straight to a nearby place of its kind in the reversed copy, so routes on which a group turns far, and most on which layers slide, aren't tried. Nor are those in which spins turn over, or electrons hop between atoms.", "The remaining notes are on the crystal's structure and ground state.", "In rougher runs, whose k-points may differ, another magnetic order lies only 2.3 meV per Mn above the one that is given, and has a gap in r²SCAN+U+rVV10 that is about 0.4 eV narrower."]}}